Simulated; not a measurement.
{"formula": "C10H10LiNO3", "space_group": "C2", "property": "spin–orbit splittings at the band edges", "method": {"name": "r²SCAN with spin–orbit coupling", "program": "dft", "known_error": "In our tests on 11 semiconductors with no atom heavier than tellurium, r²SCAN's split-off energies were typically 5% under the measured ones (in Carrier and Wei, arXiv:cond-mat/0403409), while its gaps are usually too narrow, and its spin splittings have had only one test against measurement (Sakano et al., arXiv:1205.3005)."}, "notes": ["The bands, and so the gap, were made self-consistent with spin–orbit coupling, with no atom moved.", "Coordinates of k are in the reciprocal axes of the conventional cell.", "The remaining notes are on the crystal's structure and ground state.", "The gap in r²SCAN+rVV10 is typically 20 to 30% too narrow, by our tests."], "structure": {"cell": {"a": 14.362, "b": 5.045, "c": 13.557, "beta": 112.73}, "sites": [["Li", "4c", 0.1913, 0.0058, 0.01], ["C", "4c", 0.0045, 0.2224, 0.7492], ["C", "4c", 0.0043, 0.3752, 0.1583], ["C", "4c", 0.0959, 0.5121, 0.9105], ["C", "4c", 0.127, 0.7083, 0.626], ["C", "4c", 0.1297, 0.524, 0.549], ["C", "4c", 0.154, 0.6041, 0.2873], ["C", "4c", 0.1943, 0.6949, 0.7305], ["C", "4c", 0.2018, 0.3278, 0.5792], ["C", "4c", 0.2271, 0.8093, 0.3145], ["C", "4c", 0.2297, 0.9953, 0.2347], ["O", "4c", 0.0952, 0.7571, 0.9217], ["O", "4c", 0.166, 0.9824, 0.138], ["O", "4c", 0.1716, 0.3619, 0.9506], ["N", "4c", 0.0844, 0.5733, 0.1921], ["H", "4c", 0.0219, 0.2341, 0.1064], ["H", "4c", 0.0239, 0.3532, 0.6958], ["H", "4c", 0.0637, 0.0756, 0.7824], ["H", "4c", 0.0652, 0.1162, 0.2963], ["H", "4c", 0.0709, 0.8655, 0.6022], ["H", "4c", 0.075, 0.5366, 0.4675], ["H", "4c", 0.0871, 0.7145, 0.1378], ["H", "4c", 0.1556, 0.4659, 0.3493], ["H", "4c", 0.1926, 0.8372, 0.7898], ["H", "4c", 0.2055, 0.1828, 0.5214]], "relaxed_in": "r²SCAN+rVV10", "starting_structure": "a measured one from the Crystallography Open Database"}, "values": {"r²SCAN_gap_without_the_coupling_eV": 2.29, "r²SCAN_gap_with_the_coupling_eV": 2.29, "valence_top_at": "zone-boundary point k = (0, 0, 0.5)", "conduction_bottom_at": "zone-boundary point k = (1, 0, −0.5)", "valence_spin_splitting_meV": 0, "valence_spin_splitting_coefficient_α_eV_Å": "under 0.05", "conduction_spin_splitting_meV": 0, "conduction_spin_splitting_coefficient_α_eV_Å": "under 0.05"}, "ground_state": {"method": "r²SCAN+rVV10", "program": "dft", "energy_above_hull_meV_per_atom": 158, "magnetic_order": "none"}, "notes_on_the_results": {"notes": ["Without the coupling, neither edge is a threefold level that lies clear of the other bands, so no split-off energy is given.", "Spins at the valence edge: the band's two branches lie within 1 meV of each other. Near the zone-boundary point k = (0, 0, 0.5) they have no splitting that is linear in k, or one with a coefficient under 0.05 eV Å.", "Spins at the conduction edge: the band's two branches lie within 1 meV of each other. Near the zone-boundary point k = (1, 0, −0.5) they have no splitting that is linear in k, or one with a coefficient under 0.05 eV Å.", "The remaining notes are on the crystal's structure and ground state.", "Its volume ends 5% smaller than in the measured structure from which it began. The calculation leaves out thermal and zero-point expansion."]}, "run_times": {"this_property": ["r²SCAN single point, 2 runs (50 atoms): 8 s (25 k-points) and 21 s (120 k-points) on 16 vCPUs (AMD EPYC).", "r²SCAN single point with band energies, 3 runs (50 atoms, 25 k-points): from 14 s (bands at 20 k-points) to 32 s (bands at 78 k-points) on 16 vCPUs (AMD EPYC), summing to 68 s.", "r²SCAN+SOC single point with band energies (50 atoms, 25 k-points, with a search for the band edges over many further k-points): 1.7 min on 16 vCPUs (AMD EPYC).", "Together these used 54 vCPU-minutes."]}}